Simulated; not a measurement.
{"molecule": "AlEt3", "what": "The cross section and rate for the ionisation of triethylaluminium by electrons, with its polarisability, in the gas", "formula": "C6H15Al", "ligands": {"Et": "ethyl"}, "about": "Each species is calculated as one molecule in vacuum, in its lowest form found. Molecules are chosen to fill series, and some have never been made.", "series": ["The ions of MEt3, in the gas", "The ions of AlEt2X, in the gas", "The ions of AlX3, in the gas", "The ions of AlH₃₋ₙEtₙ, in the gas", "The ions of AlMe₃₋ₙEtₙ, in the gas", "The ions of AlEtₙ, in the gas", "The ions of AlEt₃₋ₙClₙ, in the gas"], "method": {"structure": "The lowest form found of the neutral, a singlet, from starts that the learned potential OrbMol-v2 proposed. It was relaxed in ωB97X-D3(BJ), in PySCF.", "cross_section": "The binary-encounter-Bethe (BEB) model of Kim and Rudd (Phys. Rev. A 50, 3954), a formula with no fitted constant, on the binding and kinetic energies of Hartree–Fock orbitals from PySCF 2.15.1. Those are in def2-TZVP. The level with the largest share (98%) of the orbital that ωB97X-D3(BJ)'s ion lacks is moved to ωB97M-V's vertical ionisation energy, as is any that lies above that, and the others keep Hartree–Fock's energies, which are often too deep. The rates depend strongly on those levels, so they're rougher than the peak. It's the total over all the ions that a collision gives, but leaves out excitation followed by autoionisation. Orbitals of like energies are listed together. Atoms beyond Ne have that basis uncontracted, and SBKJC core potentials, after Huo and Kim (Chem. Phys. Lett. 319, 576). Ionisation from those cores is left out.", "on_G₀W₀'s_levels": "The same sum, on ωB97X-D3(BJ)'s orbitals in that basis, with their binding energies from PySCF's G₀W₀ (density-fitted, by analytic continuation), and with no level moved. Each estimates a band of the photoelectron spectrum, without spin–orbit coupling, though beyond about 20 eV a real band often breaks up into satellites. Levels that DFT puts deeper than 40 eV only keep DFT's energies, and are marked so. A level's make-up is Löwdin's, in the free atoms' orbitals.", "dipole_and_polarisability": "ωB97M-V without its VV10 term, in PySCF, with all electrons in x2c-TZVPPall and diffuse functions. The polarisability is the electronic part alone, from the dipole in small static fields."}, "checks_against_measurements": ["On 13 measured peak cross sections of main-group molecules (etchants, CO2 and halides of Si, Ga, Ge and Sn), BEB on Hartree–Fock's levels is off by a mean of 1.54 Å² (20.6%), and it misses the limits that were set beforehand (20% in values, 50% in their differences, and 85% of those with the right sign). Its mean signed error is -9.8%, and its largest is 3.71 Å². Its differences between related molecules are 38% off, and 10 of the 11 that are clearly not zero have the right sign. On those 13, BEB on G₀W₀'s levels is off by 22.7%, and misses the limits too. On 7 more (alcohols, oxides of nitrogen and C2H2), which are too few to judge, the two are off by 12.5% and 20.6%, or 16.1% and 19.5% with a rough value for SiMe4.", "The rates, and the cross sections away from the peak, aren't checked.", "On 240 measured photoelectron bands up to 20 eV, of 50 small closed-shell molecules with no metal (matched in order), G₀W₀ is off by a mean of 0.24 eV (1.6%) and at most 1.0 eV, which passes the limit of 3% that was set beforehand. On 58 measured first bands of closed shells, many with heavy atoms, G₀W₀ is off by a mean of 0.15 eV (1.3%) and at most 0.5 eV, which passes the limit of 3% that was set beforehand. Radicals' aren't checked.", "On 16 measured polarisabilities (of hydrides, halides, three metallocenes and OsO4), ωB97M-V is off by a mean of 0.31 Å³ (3.6%), which passes the limit of 6% that was set beforehand, as do its trends. It had no case like this one, so this counts as unchecked."], "vertical_ionisation_energy_eV": {"ωB97M-V": 9.01, "PBE0-D3(BJ)": 8.68, "r²SCAN-D4": 8.45, "B2GP-PLYP-D3(BJ)": 8.95, "CCSD(T)": 9.14}, "Hartree–Fock_orbitals_[binding_eV,kinetic_eV,electrons]": [[9.9, 29.5, 4, "moved to the ionisation energy"], [12.5, 23.9, 2], [12.9, 27.1, 6], [13.5, 31.6, 6], [15.3, 24.8, 4], [15.8, 23.2, 8], [22.2, 32.5, 6], [27.1, 33.8, 6], [304.8, 435.9, 12]], "BEB_cross_section_Å²": {"10 eV": 0.353, "12 eV": 1.08, "15 eV": 3.0, "20 eV": 7.76, "30 eV": 14.4, "50 eV": 19.6, "70 eV": 20.5, "100 eV": 19.7, "200 eV": 15.3, "500 eV": 8.77, "1000 eV": 5.27}, "its_peak": {"eV": 70, "Å²": 20.5}, "BEB_rate_coefficient_for_Maxwellian_electrons_m³_per_s": {"kT = 2 eV": {"value": 6.1e-16, "with_the_methods'_highest_and_lowest_ionisation_energies": [5.7e-16, 8.2e-16]}, "kT = 3 eV": {"value": 4.5e-15, "with_the_methods'_highest_and_lowest_ionisation_energies": [4.3e-15, 5.4e-15]}, "kT = 5 eV": {"value": 2.8e-14, "with_the_methods'_highest_and_lowest_ionisation_energies": [2.8e-14, 3.1e-14]}, "kT = 10 eV": {"value": 1.5e-13, "with_the_methods'_highest_and_lowest_ionisation_energies": [1.4e-13, 1.5e-13]}}, "on_G₀W₀'s_levels": {"G₀W₀_levels_[binding_eV,kinetic_eV,electrons,make-up]": [[9.4, 30.3, 4, "71% C 2p"], [11.9, 24.3, 2, "55% C 2p, 27% H 1s"], [12.3, 27.7, 6, "51% C 2p, 46% H 1s"], [12.7, 32.2, 6, "77% C 2p"], [14.4, 25.4, 4, "67% C 2p, 27% H 1s"], [14.8, 23.6, 6, "66% C 2p, 28% H 1s"], [15.1, 23.1, 2, "64% C 2p, 31% H 1s"], [19.9, 33.4, 6, "38% C 2s, 36% H 1s"], [23.7, 34.6, 6, "59% C 2s, 29% H 1s"], [278.9, 435.5, 12, "99% C 1s", "DFT's"]], "BEB_cross_section_Å²": {"10 eV": 0.201, "12 eV": 0.868, "15 eV": 3.35, "20 eV": 8.7, "30 eV": 16.0, "50 eV": 21.4, "70 eV": 22.2, "100 eV": 21.2, "200 eV": 16.3, "500 eV": 9.36, "1000 eV": 5.62}, "its_peak": {"eV": 68, "Å²": 22.2}, "BEB_rate_coefficient_for_Maxwellian_electrons_m³_per_s": {"kT = 2 eV": 5.8e-16, "kT = 3 eV": 4.7e-15, "kT = 5 eV": 3.1e-14, "kT = 10 eV": 1.6e-13}, "agreement": "Its first level, at 9.36 eV, is 4% above ωB97M-V's vertical ionisation energy. Its peak is 8% above that on Hartree–Fock's levels, and its rate at kT = 3 eV is 5% above theirs."}, "in_ωB97M-V": {"dipole_moment_D": 0.01, "mean_polarisability_Å³": 15.2}, "atoms_in_ωB97X-D3(BJ)_Å": "Al 0.000 0.000 0.000; C 2.692 -1.200 0.288; C 1.518 -1.032 -0.688; H 3.114 -0.226 0.587; H 2.377 -1.701 1.219; H 3.519 -1.795 -0.135; H 1.143 -2.023 -1.009; H 1.865 -0.562 -1.628; C -1.196 1.513 2.247; C 0.030 0.682 1.838; H -1.145 1.865 3.292; H -2.130 0.936 2.144; H -1.310 2.406 1.611; H 0.151 -0.181 2.522; H 0.958 1.268 1.982; C -1.445 -0.205 -2.578; C -1.557 0.335 -1.144; H -1.282 -1.296 -2.588; H -2.346 -0.006 -3.182; H -0.591 0.242 -3.114; H -2.448 -0.092 -0.644; H -1.755 1.424 -1.158", "run_times": ["ωB97X-D3(BJ) relaxations of a neutral species, with its vibrations, and its single points in four functionals and with spin–orbit coupling, and its ions at that structure, its Hartree–Fock orbitals and its dipole in small fields, in PySCF (22 atoms): 824 s on 8 vCPUs (AMD EPYC).", "ωB97X-D3(BJ) single points of a neutral and its cation, with the neutral's Hartree–Fock orbitals and G0W0 levels, in PySCF (22 atoms): 84 s on 8 vCPUs (Intel Xeon)."]}